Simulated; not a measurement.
{"formula": "VRh4Ga3", "space_group": "P4/mmm", "property": "magnetocrystalline anisotropy and orbital moments", "method": {"name": "r²SCAN with spin–orbit coupling, in the projected form, by second variation, summed by tetrahedra", "program": "dft", "known_error": "On 20 ferromagnetic metals in our tests, given their measured structures and orders, it had the measured easy direction for 16 and the anisotropy constant within a factor of two for 10, but another order can reverse its sign. r²SCAN has no unique form for spins that can tilt. On 60 random magnets with small cells, in the DFT code but with smearing, older PAW data and coarser k-meshes, the spin–orbit part in its multicollinear form, which we trust less, differed from the projected form's by a median of 21%, and had the other sign for 6. In the projected form, second variation came within 10% of self-consistent runs for 56 of the 58 of those that had both."}, "notes": ["In the calculated order, spins are opposed in all of the V–V pairs at 4.24 Å and in none at 6.00 Å. The real crystal's pattern can be another.", "The anisotropy is for 0 K, and includes the dipolar energy. We haven't tested the orbital moments against measurements.", "The remaining notes are on the crystal's structure and ground state.", "r²SCAN can give a metal moments that are too large, or that the real one lacks, and can choose the wrong order."], "values": {"anisotropy_constant_MJ_per_m3": 0.41, "anisotropy_energy_meV_per_magnetic_atom": 0.28, "easy_axis": "c", "direction_is_clear_of_the_k_point_error": true, "orbital_moments_μB": {"spins along c": {"V": -0.019}, "spins along a": {"V": -0.02}}}, "structure": {"cell": {"a": 4.24, "c": 6.073}, "sites": [["V", "1a", 0, 0, 0], ["Rh", "4i", 0, 0.5, 0.2558], ["Ga", "1b", 0, 0, 0.5], ["Ga", "1c", 0.5, 0.5, 0], ["Ga", "1d", 0.5, 0.5, 0.5]], "relaxed_in": "r²SCAN", "starting_structure": "a calculated one from the Alexandria database"}, "ground_state": {"method": "r²SCAN", "program": "dft", "energy_above_hull_meV_per_atom": 10, "magnetic_order": "antiferromagnetic"}, "notes_on_the_results": {"notes": ["Spin–orbit coupling is added to the collinear state by second variation. In r²SCAN the spin moments within atomic spheres are V ±1.80 μB.", "The easy axis is c. Spins at right angles to it, along a, cost 0.281 meV per magnetic atom more, so K = 0.41 MJ/m³, to within about 0.02 from the k-points and how they are summed.", "In meV per magnetic atom, the energy along a less that along c is made of +0.244 from spin–orbit coupling in second variation with smearing, +0.033 from removing the smearing and +0.004 from the dipolar fields between the atoms (without a sample's shape). Half the change in each element's spin–orbit energy is V +0.008, Rh +0.203, Ga +0.002. That splits what two elements cause together equally between them, and would add up to the first part if second order were exact.", "Orbital moments are means over a site's atoms, projected on orthogonalised (Löwdin) atomic orbitals, in second variation, and positive where parallel to the atom's spin.", "The dipolar part is summed over the spin density of the run without spin–orbit coupling. It leaves out each atom's field on itself, taking an atom to be all the points that lie nearest to it.", "In its projected form, r²SCAN sees the spin density only along the direction that is being tested, so a tilt of the spins away from that direction has no exchange field.", "The finest k-mesh has 1,944 points. The directions' energies are summed on it by tetrahedra, which have no smearing but converge more slowly with the k-mesh. The density, the spin and orbital moments and the elements' shares have a Gaussian smearing of 0.1 eV. The PAW data and the cutoff, of 495 eV, are the defaults of the DFT code."]}, "run_times": {"this_property": ["r²SCAN single point (16 atoms, 243 k-points, spin-polarised): 25 s on 4 vCPUs (Intel Xeon).", "NumPy and SciPy, dipolar sum over the spin density: 8 s on 4 vCPUs (Intel Xeon).", "r²SCAN single point with force-theorem magnetic anisotropy, continued from the converged state (16 atoms, 243 k-points, 1,944-point k-mesh for the non-self-consistent bands, spin-polarised): 5.4 min on 4 vCPUs (Intel Xeon).", "Together these used 24 vCPU-minutes."]}}